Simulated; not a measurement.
{"formula": "GdNiIn", "space_group": "P-62m", "property": "magnetic ground state among collinear orders", "method": {"name": "r²SCAN", "program": "dft", "known_error": "On compounds whose moments are Gd's in our tests, it told rightly whether a magnet has a net moment or is an antiferromagnet in 74 of 88, and gave a net moment to 14 of the 68 antiferromagnets. Its competing phases and elements may have used one too. Put on one zero, their energies agreed within 0.13 meV per atom in nine of ten, but about one magnetic run in fifty ended in another state."}, "notes": ["The moments are spins alone, and a site's is that within a sphere whose radius is about 0.4 of its atom's shortest bond.", "A label such as Ni1 counts that element's sites, in the structure's order.", "In our tests r²SCAN made most magnetic metals' net moments too large, a few by over half. A weak moment can be several times too large, and even a large one may not be real."], "caution": "Some of these results are doubtful; see the notes after them.", "structure": {"cell": {"a": 7.419, "c": 3.851}, "sites": [["Gd", "3f", 0.412, 0, 0], ["Ni", "1a", 0, 0, 0], ["Ni", "2d", "1/3", "2/3", 0.5], ["In", "3g", 0.7498, 0, 0.5]], "relaxed_in": "r²SCAN", "starting_structure": "a calculated one from the Open Quantum Materials Database"}, "values": {"magnetic_order": "ferromagnetic", "kind_of_order_is_decided_in_this_method": true, "net_moment_μB_per_formula_unit": 7.47, "magnetisation_T": 1.42, "site_moments_μB": {"Gd": 7.15, "Ni1": 0.05, "Ni2": -0.15}, "spin_polarisation_at_fermi_level_percent": -4, "list_of_orders": [{"order": "parallel spins", "energy_meV_per_magnetic_atom": 0}, {"order": "spins opposed in half of the Gd–Gd pairs at 3.85 Å, none at 3.88 Å and none at 5.29 Å", "energy_meV_per_magnetic_atom": 13.2}, {"order": "spins opposed in none of the Gd–Gd pairs at 3.85 Å, 2/3 at 3.88 Å and 2/3 at 5.29 Å", "energy_meV_per_magnetic_atom": 14.1}, {"order": "spins opposed in all of the Gd–Gd pairs at 3.85 Å, 2/3 at 3.88 Å and none at 5.29 Å", "energy_meV_per_magnetic_atom": 14.4}]}, "ground_state": {"method": "r²SCAN", "program": "dft", "energy_above_hull_meV_per_atom": 0}, "notes_on_the_results": {"notes": ["By their coarse meshes of k-points, the list's energies can be several meV off.", "The polarisation is averaged over about 0.1 eV, and is negative since it favours the minority spin.", "This is the lowest state found from ten collinear starts. The list's distances and energies, per Gd, are from rougher runs with fewer k-points, on the structure relaxed from parallel spins. With the two compared states relaxed and with the full k-points, the best other state of short period lies 16.1 meV per Gd higher. An order that turns over less often, as with two layers up and two down, lies closer to parallel spins, at +14.0 meV per Gd with the full k-points, but isn't counted as the best other state. The list leaves out further states, from +16.6 up."]}}